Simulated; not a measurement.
{"formula": "HfTi2C3", "space_group": "P-3m1", "property": "relaxed structure and formation energy", "method": {"name": "r²SCAN", "program": "dft", "known_error": "On alloys and other crystals with few anions or none in our tests, it missed measured formation enthalpies by 0.05 eV per atom and volumes by 1.5% on average. Its competing phases and elements may have used one too. Put on one zero, their energies agreed within 0.13 meV per atom in nine of ten, but about one magnetic run in fifty ended in another state."}, "notes": ["A learned potential took the relaxation's first steps, and DFT finished it. No distortion of lower symmetry was looked for, except any that an order of spins or orbitals brings, so the crystal may be unstable against one.", "The values with spin–orbit coupling rest on a further run, with no atom moved. All the others leave it out.", "The hull is built from a list of measured and predicted phases of these elements, in the same method. Most of those were relaxed by a learned potential and then loosely by DFT, which in a few left the potential's cell as it was.", "In our tests the cohesive energies of 22 transition metals missed by 0.4 eV per atom on average, and a compound carries its elements' errors in proportion.", "The states at the Fermi level are averaged over about 0.1 eV.", "A label such as C1 counts that element's sites, in the structure's order.", "The formation energy is relative to hcp Hf, ω-Ti (lower in r²SCAN than its usual form) and graphite.", "Our list of phases has no other structure of this formula, so none was compared."], "values": {"formation_energy_eV_per_atom": -0.972, "energy_above_hull_meV_per_atom": 43, "cohesive_energy_eV_per_atom": 7.4, "band_gap_eV": 0.0, "states_at_fermi_level_per_eV_per_atom": 0.13, "unenhanced_sommerfeld_coefficient_mJ_per_K2_per_mol_of_atoms": 0.31, "density_g_per_cm3": 7.85, "volume_Å3_per_atom": 10.94, "magnetic_order": "none", "formation_energy_with_spin_orbit_eV_per_atom": -0.973, "band_gap_with_spin_orbit_eV": 0.0, "states_at_fermi_level_with_spin_orbit_per_eV_per_atom": 0.13, "dimensions_of_bonding": 3, "is_polar": false, "nearest_neighbours_Å": {"Ti–C": 2.19, "Hf–C": 2.27}, "neighbours": {"Hf": "6 C at 2.27 Å, 6 Hf at 3.14 Å and 6 Ti at 3.17 Å [HfC₆ octahedron]", "Ti": "6 C (3 at 2.19 and 3 at 2.20 Å), 9 Ti (3 at 3.06 and 6 at 3.14 Å) and 3 Hf at 3.17 Å [TiC₆ octahedron]", "C1": "6 Ti at 2.19 Å", "C2": "3 Ti at 2.20 Å and 3 Hf at 2.27 Å"}, "lowest_mixture_of_other_formulas": [{"formula": "TiC", "space_group": "Fm-3m", "share_of_atoms": 0.667, "formation_energy_eV_per_atom": -0.98, "structure_is_from": "the Materials Project"}, {"formula": "HfC", "space_group": "Fm-3m", "share_of_atoms": 0.333, "formation_energy_eV_per_atom": -1.086, "structure_is_from": "the Materials Project"}], "energy_above_that_mixture_meV_per_atom": 43}, "structure": {"cell": {"a": 3.144, "c": 7.669}, "sites": [["Hf", "1a", 0, 0, 0], ["Ti", "2d", "1/3", "2/3", 0.3393], ["C", "1b", 0, 0, 0.5], ["C", "2d", "1/3", "2/3", 0.8221]], "relaxed_in": "r²SCAN", "before_relaxation": {"source": "a calculated one from the Open Quantum Materials Database", "space_group": "P-3m1", "cell": {"a": 3.147, "c": 7.66}, "sites": [["Hf", "1a", 0, 0, 0], ["Ti", "2d", "1/3", "2/3", 0.3396], ["C", "1b", 0, 0, 0.5], ["C", "2d", "1/3", "2/3", 0.8215]]}}, "notes_on_the_results": {"notes": ["Through its 6 C, Hf shares edges with 6 Hf and 6 Ti, and corners with 6 Ti. Through its 6 C, Ti shares edges with 3 Hf and 9 Ti, and corners with 3 Hf and 3 Ti (Ti–C–Ti 180°).", "No lower state came from starting with parallel spins.", "Its electrons could fill whole bands, but these overlap the next by at least 1.43 eV."]}, "run_times": {"relaxation_and_ground_state": ["The learned potential PET-MAD, first guess at the structure, which DFT may not use (6 atoms): 14 s on 4 vCPUs (AMD EPYC).", "r²SCAN single point, 5 runs (6 atoms): from 7 s (144 k-points, spin-polarised) to 11 s (1,701 k-points) on 4 vCPUs (AMD EPYC), summing to 45 s.", "r²SCAN relaxation (6 atoms, 576 k-points, 6 steps): 10 s on 4 vCPUs (AMD EPYC).", "r²SCAN single point with band energies (6 atoms, 735 k-points, bands at 323 k-points): 14 s on 4 vCPUs (AMD EPYC).", "r²SCAN single point with density of states (6 atoms, 243 k-points, 1,944-point k-mesh for the density of states): 10 s on 4 vCPUs (AMD EPYC).", "r²SCAN+SOC single point with density of states (6 atoms, 243 k-points, 1,944-point k-mesh for the density of states): 8 s on 16 vCPUs (AMD EPYC).", "Together these used 8.3 vCPU-minutes."]}}